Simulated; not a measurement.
{"formula": "Al2TiO5", "space_group": "Cmc2_1", "property": "Bader charges", "method": {"name": "r²SCAN, with Bader's analysis of the density", "program": "our DFT code", "known_error": "In our tests on over 100 crystals, our DFT code's and VASP's mean charges of an element differed by 0.01 e in the median, and by about 0.3 e at most, in perchlorates, where our DFT code's match a calculation with all the electrons."}, "notes": ["Sites are numbered by element in the order of the structure's list, and are given only where an element's atoms differ by 0.05 e or more.", "A Bader charge is not an oxidation state: in a salt it's usually smaller, and in an alloy it also counts how the atoms share the space.", "Our own script averages the atoms' charges, and gives any maximum of the density on a bond between two like atoms of a non-metal or metalloid to those atoms.", "The remaining notes are on the crystal's structure and ground state.", "In a wide-gap oxide of Ti, V, Nb, Ta, Mo or W, the gap in r²SCAN is typically 0 to 15% below the measured edge of absorption, by our tests."], "structure": {"cell": {"a": 3.624, "b": 9.445, "c": 9.525}, "sites": [["Al", "4a", 0, 0.1422, 0], ["Al", "4a", 0, 0.1901, 0.3234], ["Ti", "4a", 0, 0.1263, 0.6311], ["O", "4a", 0, 0.0438, 0.449], ["O", "4a", 0, 0.0595, 0.1808], ["O", "4a", 0, 0.2465, 0.8238], ["O", "4a", 0, 0.307, 0.4955], ["O", "4a", 0, 0.3181, 0.1502]], "relaxed_in": "r²SCAN", "starting_structure": "a calculated one from the Alexandria database"}, "values": {"mean_charges_e": {"Al": 2.59, "Ti": 2.35, "O": -1.51}, "charges_of_unlike_sites_e": {"O1": -1.48, "O2": -1.43, "O3": -1.63, "O4": -1.63, "O5": -1.37}, "mean_basin_volumes_Å3": {"Al": 3.3, "Ti": 6.9, "O": 13.6}}, "ground_state": {"method": "r²SCAN", "program": "our DFT code", "energy_above_hull_meV_per_atom": 34, "magnetic_order": "none"}, "notes_on_the_results": {"notes": ["The remaining notes are on the crystal's structure and ground state.", "Another structure of this formula, one from the Materials Project in space group Cmcm, lies 12 meV per atom below the crystal."]}, "run_times": {"this_property": ["Our DFT code, r²SCAN single point with Bader charges (16 atoms, 240 k-points): 25 s on 4 vCPUs (AMD EPYC)."]}}